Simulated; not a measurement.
{"formula": "Ba2CdSe3", "space_group": "Pnma", "property": "large polarons", "method": {"name": "r²SCAN+rVV10, by Fröhlich's model and Feynman's solution of it, from the band masses, the Born charges and the vibrations at Γ, with the response to a field in r²SCAN", "program": "dft", "known_error": "In our tests on six simple semiconductors and halides, the electrons' coupling lay within 20% of the value that follows from measurements in five (listed by Devreese, arXiv:cond-mat/0004497) and was half of it in CuCl (whose measured phonon we took from memory), and holes, edges of d or f bands and compounds of Pb, Bi or Po weren't tested."}, "notes": ["Spin–orbit coupling is left out. Where an edge is made of the levels of Se, other than s levels, it can change that carrier's mass severalfold, and the other values change with the mass.", "Masses are in electron masses, at the polar phonons' energy from each band edge, and α is the Fröhlich coupling. The model leaves out short-range forces, which can trap a carrier whatever its α.", "The remaining notes are on the crystal's structure and ground state.", "The gap in r²SCAN+rVV10 is typically 20 to 30% too narrow, by our tests."], "values": {"electron_frohlich_coupling": 1.28, "electron_polaron_binding_meV": 28, "electron_polaron_mass_m_e": 0.33, "hole_frohlich_coupling": 2.33, "hole_polaron_binding_meV": 51, "hole_polaron_mass_m_e": 1.5, "mean_longitudinal_polar_phonon_meV": 21}, "structure": {"cell": {"a": 9.241, "b": 4.5, "c": 17.914}, "sites": [["Ba", "4c", 0.0763, 0.25, 0.2143], ["Ba", "4c", 0.2405, 0.25, 0.9595], ["Cd", "4c", 0.1251, 0.25, 0.6332], ["Se", "4c", 0.0137, 0.25, 0.4039], ["Se", "4c", 0.1889, 0.25, 0.7772], ["Se", "4c", 0.3835, 0.25, 0.5718]], "relaxed_in": "r²SCAN+rVV10", "starting_structure": "a measured one from the Crystallography Open Database"}, "ground_state": {"method": "r²SCAN+rVV10", "program": "dft", "energy_above_hull_meV_per_atom": 0, "magnetic_order": "none"}, "notes_on_the_results": {"notes": ["ε∞ is 5.61 and ε₀ is 12.4, and 1/ε∞ − 1/ε₀, as a mean over directions, is 0.0976. The longitudinal polar modes that screen most lie between 17 and 25 meV.", "Electrons, at Γ: the conductivity mass is 0.26, and α uses ⟨√m⟩² = 0.26. Summed over the polar modes, α is 1.28, and with a mean phonon of 21 meV the length √(ħ/2mω) is 26.2 Å. The polaron is bound by 27.5 meV, and its mass is 0.33.", "Holes, at Γ: the conductivity mass is 0.82, and α uses ⟨√m⟩² = 0.90. Summed over the polar modes, α is 2.33, and with a mean phonon of 21 meV the length √(ħ/2mω) is 14.1 Å. The polaron is bound by 51.3 meV, and its mass is 1.5. With the band's anisotropy, the coupling adds to the polaron's mass, to first order, as α = 3.08 would in a round band. By direction and band, the masses run from about 0.26 to 3.4 or more, so one mass stands for them only roughly. The band is no ellipsoid, and by a rough estimate its warping could change the polaron's mass by a tenth to a fifth.", "Each band within 0.12 eV of an edge is calculated out to 0.4 Å⁻¹ from it, and interpolated smoothly between the calculated directions. The conductivity mass is from the carriers' mean squared speed in those bands, by Boltzmann's weights. Their kT is set to two fifths of the phonons' energy, so that a parabolic band's current would be carried at that energy.", "For the coupling and the range of masses, a band is taken as a parabola in each direction, which understates α and the polaron's mass where it flattens further out. Where it doesn't reach the phonons' energy, the parabola is fitted where it comes nearest to that, and is rough. In the coupling, a split-off band counts by its Boltzmann factor at 300 K, or is left out if it's over 0.04 eV away and flat in some direction. A polaron's mass is the conductivity mass times the factor that Feynman's whole solution gives for the ellipsoid that best fits its band."]}, "run_times": {"this_property": ["r²SCAN+rVV10 finite-difference Γ-point phonons with their ground state (24 atoms, 30 k-points): 6.0 min on 16 vCPUs (Intel Xeon).", "r²SCAN DFPT permittivity and Born charges with their ground state (24 atoms, 30 k-points, further k-points of its own for the field's response): 9 s on one H100 GPU.", "r²SCAN+rVV10 single point with band energies (24 atoms, 12 k-points, bands at 56 k-points): 25 s on 16 vCPUs (AMD EPYC).", "Together these used 1.7 vCPU-hours and 9 s of an H100."]}}